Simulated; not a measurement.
{"formula": "GdFe2", "space_group": "Fd-3m", "property": "surface energy and work function", "of": {"face": "(1 0 0)", "termination": "half a plane of Gd, with 2 Fe at 0.92 Å beneath it as cut"}, "method": {"name": "r²SCAN on a slab", "program": "dft", "known_error": "In our r²SCAN tests on four faces of Fe and Ni, work functions were 0.25 to 1.0 eV too low, and Fe's mean surface energy matched measurement; other magnets' are untested."}, "notes": ["The slab was started in the crystal's magnetic order, and no other was tried at the face.", "The surface stress is rough: in our test on one face of a metal, it went from 0.8 to 1.9 N/m with the mesh and the thickness.", "The moments are sizes, for each element's outermost atoms, however deep those lie. Each is within a sphere whose radius is about 0.4 of its atom's shortest bond, so a change in that bond at the face changes the value by that alone.", "The cut leaves half of one plane on each side, and a face that ends in a whole plane can have very different values.", "The cut breaks 36.7 Gd–Fe (3.06 Å), 14.7 Fe–Fe (2.61 Å) and 7.3 Gd–Gd (3.20 Å) bonds per nm², for the two new faces together.", "The slab is bare and stoichiometric. A learned potential (PET-OMat, with Tb for Gd) chose its cut and starting positions, from which r²SCAN relaxed it. A reconstruction may have been missed, and no other thickness was tried.", "The remaining notes are on the crystal's structure and ground state.", "r²SCAN puts the magnetic metals Cr, Fe and Co too low in energy beside many of their compounds, so one that has been made can seem unstable, most of all where that element is among its competing phases.", "r²SCAN can give a metal moments that are too large, or that the real one lacks, and can choose the wrong order."], "values": {"surface_energy_J_per_m2": 1.52, "work_function_eV": 3.09, "tensile_surface_stress_averaged_over_directions_N_per_m": 1.0, "outer_atoms_move_out_from_slab_middle_A": {"Gd": 0.07}, "moment_within_spheres_of_topmost_atoms_μB": {"Gd": 7.58, "Fe": 2.81}, "their_moment_within_spheres_in_the_crystal_μB": {"Gd": 7.62, "Fe": 2.64}}, "structure": {"origin_choice": 2, "cell": {"a": 7.383}, "sites": [["Gd", "8a", 0.125, 0.125, 0.125], ["Fe", "16d", 0.5, 0.5, 0.5]], "relaxed_in": "r²SCAN", "starting_structure": "a calculated one from the Materials Project", "slab": {"atoms": 36, "thickness_A": 11.1, "surface_cell": {"a": 7.38, "b": 7.38, "gamma": 90.0}}}, "ground_state": {"method": "r²SCAN", "program": "dft", "energy_above_hull_meV_per_atom": 8, "magnetic_order": "ferrimagnetic"}, "notes_on_the_results": {"notes": ["Another cut of this face gives 1.59 J/m², as the mean of its two sides.", "Another cut of this face gives 1.48 J/m²."]}, "run_times": {"this_property": ["The learned potential PET-OMat, first guess at the structure, which DFT may not use (6 atoms): 7 s on 4 vCPUs (AMD EPYC).", "The learned potential PET-OMat, screening and relaxations of candidate slabs, 3 runs (at most 96 atoms): from 27 s (1 face) to 2.3 min (7 faces) on 16 vCPUs (AMD EPYC), summing to 3.3 min.", "r²SCAN relaxation in a fixed cell, 7 runs (spin-polarised, cell with vacuum): from 32 s (18 atoms, 49 k-points, 4 steps) to 3.1 min (48 atoms, 20 k-points, 5 steps) on 16 vCPUs (AMD EPYC), summing to 12 min.", "r²SCAN single point, 11 runs (spin-polarised): from 42 s (18 atoms, 121 k-points, cell with vacuum) to 5.0 min (48 atoms, 48 k-points, cell with vacuum) on 16 vCPUs, summing to 23 min.", "r²SCAN single point, 3 runs (6 atoms, spin-polarised): from 96 s (1,936 k-points) to 3.2 min (2,200 k-points) on 4 vCPUs (AMD EPYC), summing to 6.6 min.", "Together these used 11 vCPU-hours.", "These runs were for 7 cuts of its faces together."]}}